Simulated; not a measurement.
{"formula": "C16H11FeNO5S2", "space_group": "P-1", "property": "orbital make-up of the electronic states", "method": {"name": "r²SCAN+rVV10, with Löwdin's projections of the states", "program": "our DFT code", "known_error": "In our tests on 61 crystals, our DFT code and VASP agreed within 0.05 eV on a centre and 1 point on a share nine times in ten, but another choice of orbitals often changes a share by 10 to 60% of itself, and typically moves a centre by 0.1 eV, or by 0.3 for an early metal's d and 0.7 for a metal's p."}, "notes": ["Our DFT code projects the states on free atoms' orbitals, made orthogonal by Löwdin's method, and our own script averages over energy, so counts and shares are approximate.", "A shell's centre is the mean energy of the middle 80% of its filled states, over all its element's atoms, and its marks are the means around their 10% and 90% points. Its count includes its share of the bonds, so a formally empty shell has one too.", "Energies are from the valence-band top, and states are counted down to −12 eV. A shell may have gaps between its marks, so its centre is a mean and needn't be a level. Weight in a distant band can pull a mark far out, and the centre too.", "The shares of the highest filled and the lowest empty state are means over any states that are degenerate with them. Those within 0.3 eV can differ, since a flatter band nearby can outweigh that state.", "The rest of the states lies in shells that aren't named, such as most elements' outer s, or in no orbital, as between the atoms. Most metals' empty p shells aren't projected on, so their neighbours' counts and shares take in part of that weight.", "The remaining notes are on the crystal's structure and ground state.", "In a crystal of molecules, the gap in r²SCAN+rVV10 was typically 35 to 45% narrower than by G₀W₀ in our tests."], "caution": "Some of these results are doubtful; see the notes after them.", "values": {"filled_shells": {"N 2p": {"electrons_per_atom": 3.6, "centre_eV": -3.57, "lower_mark_eV": -9.5, "upper_mark_eV": -1.0}, "H 1s": {"electrons_per_atom": 0.7, "centre_eV": -6.03, "lower_mark_eV": -10.1, "upper_mark_eV": -3.2}, "Fe 3d": {"electrons_per_atom": 6.9, "centre_eV": -2.44, "lower_mark_eV": -6.7, "upper_mark_eV": -0.6}, "C 2p": {"electrons_per_atom": 2.6, "centre_eV": -5.47, "lower_mark_eV": -9.3, "upper_mark_eV": -1.6}, "O 2p": {"electrons_per_atom": 4.4, "centre_eV": -6.09, "lower_mark_eV": -9.0, "upper_mark_eV": -1.5}, "S 3p": {"electrons_per_atom": 3.9, "centre_eV": -3.1, "lower_mark_eV": -7.3, "upper_mark_eV": -0.5}}, "shares_within_0.3_eV_of_the_valence_band_top_percent": {"C 2p": 42, "Fe 3d": 20, "S 3p": 20, "O 2p": 10, "N 2p": 1, "H 1s": 1, "the rest": 6}, "shares_within_0.3_eV_of_the_conduction_band_bottom_percent": {"C 2p": 55, "O 2p": 15, "S 3p": 11, "Fe 3d": 10, "N 2p": 2, "H 1s": 1, "the rest": 7}, "shares_of_the_highest_filled_state_percent": {"C 2p": 41, "Fe 3d": 21, "S 3p": 19, "O 2p": 11, "N 2p": 1, "H 1s": 1, "the rest": 6}, "shares_of_the_lowest_empty_state_percent": {"C 2p": 56, "O 2p": 15, "S 3p": 10, "Fe 3d": 10, "the rest": 8}}, "structure": {"cell": {"a": 7.203, "b": 9.912, "c": 11.826, "alpha": 82.67, "beta": 75.53, "gamma": 84.56}, "sites": [["N", "2i", 0.0762, 0.397, 0.2373], ["H", "2i", 0.0267, 0.8766, 0.5694], ["H", "2i", 0.0697, 0.2873, 0.6869], ["H", "2i", 0.1339, 0.5892, 0.1535], ["H", "2i", 0.1893, 0.1656, 0.1706], ["H", "2i", 0.2108, 0.6777, 0.4939], ["H", "2i", 0.1949, 0.3642, 0.9251], ["H", "2i", 0.2519, 0.4224, 0.5052], ["H", "2i", 0.2953, 0.4812, 0.9915], ["H", "2i", 0.3175, 0.9776, 0.0766], ["H", "2i", 0.3432, 0.5208, 0.759], ["H", "2i", 0.4489, 0.4738, 0.1862], ["Fe", "2i", 0.1726, 0.9067, 0.7519], ["C", "2i", -0.0031, 0.8256, 0.6584], ["C", "2i", 0.0196, 0.6757, 0.6653], ["C", "2i", 0.0539, 0.5326, 0.2328], ["C", "2i", 0.0619, 0.3975, 0.678], ["C", "2i", 0.1187, 0.1046, 0.2499], ["C", "2i", 0.1275, 0.7746, 0.8713], ["C", "2i", 0.1396, 0.6139, 0.571], ["C", "2i", 0.1615, 0.473, 0.5777], ["C", "2i", 0.1621, 0.0284, 0.8509], ["C", "2i", 0.2119, 0.966, 0.2664], ["C", "2i", 0.2225, 0.0351, 0.6277], ["C", "2i", 0.3177, 0.9137, 0.1582], ["C", "2i", 0.3275, 0.4056, 0.929], ["C", "2i", 0.4041, 0.8255, 0.7034], ["C", "2i", 0.4161, 0.7893, 0.1526], ["C", "2i", 0.4382, 0.4624, 0.809], ["O", "2i", 0.1056, 0.6916, 0.9489], ["O", "2i", 0.1518, 0.1074, 0.9156], ["O", "2i", 0.2012, 0.9015, 0.3646], ["O", "2i", 0.2635, 0.1156, 0.5496], ["O", "2i", 0.4496, 0.2333, 0.3228], ["S", "2i", 0.4506, 0.6798, 0.2734], ["S", "2i", 0.4797, 0.2699, 0.9832]], "relaxed_in": "r²SCAN+rVV10", "starting_structure": "a measured one from the Crystallography Open Database"}, "ground_state": {"method": "r²SCAN+rVV10", "program": "our DFT code", "energy_above_hull_meV_per_atom": 314, "magnetic_order": "none"}, "notes_on_the_results": {"notes": ["What a shell has below the lowest energy that is counted, as in the 2s bands of N, O and F, is left out, so its count can be short. That limit may run through a band here, so the marks and centres of H 1s may depend on it.", "The remaining notes are on the crystal's structure and ground state.", "Its volume ends 8% smaller than in the measured structure from which it began. The calculation leaves out thermal and zero-point expansion."]}, "run_times": {"this_property": ["Our DFT code, r²SCAN+rVV10 single point with density of states (72 atoms, 36 k-points, 240-point k-mesh for the density of states): 5.3 min on 16 vCPUs (Intel Xeon)."]}}